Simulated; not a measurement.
{"material": "amorphous SiO₂/largely crystalline HfO₂ with an oxide layer of 50% Mg and 50% W", "family": "dipole layers between amorphous silica and largely crystalline hafnia", "design": {"dopant": "Mg", "codopant": "W", "share": 50}, "added_cations_1e14_per_cm2": {"Mg": 3.63, "W": 3.63}, "method": "Learned potentials made this structure. NEP89 quenched the two films, and PET-MAD relaxed them, and then, with every mass set to 25 u, melted the middle of the stack at 5000 K, held it at 3200 K for 4.5 ps, cooled it to 1400 K in 9 ps and then to 100 K, and relaxed it. r²SCAN at 500 eV (PAW, Γ point, dipole correction) then relaxed it for up to 12 steps, towards 0.12 eV/Å. Atoms tagged 0 stayed where the potentials put them, and those tagged 2 moved as one body. The undoped stacks' and crystalline oxides' values were calculated beforehand in the DFT code, with the same PAW files. A threshold shift is the vacuum step of a blank, which is the same stack with a layer of HfO₂, less this stack's.", "check_against_measurements": "This method missed its check: for six elements, differences between mean shifts were 0.32 V off, where 0.25 was allowed and predicting no change gives 0.44. That supports a large change's direction, and not its size. The other quantities are unchecked. No measured shift was compared for W.", "limits": "There is no silicon channel, gate metal or fixed charge, and the layer was put at the interface by hand. The potentials have no explicit long-range electrostatics. PET-MAD's energies favour large dipoles more than r²SCAN's do, so it probably exaggerates differences between layers. The slab's free faces can set its gap. The melt's height is fixed by an assumed volume for each oxide, which the added thickness mostly repeats.", "note": "This is one small glass. Its step scatters from glass to glass by 0.6 to 1.2 V, depending on the layer, so only the mean of many is a prediction. A state's shares are as the DFT code divides it among the atoms, and another division would give other shares.", "zero_of_the_shifts": "The blank only adds HfO₂ to HfO₂, which should shift nothing, yet its vacuum step lies 0.26 ± 0.05 V from that of the stack with no layer, for an unknown cause. So the zero of these shifts is unsure by about that much, and those from the blank were mostly more negative than the measured ones. This layer's mean shift is negative from the blank and positive from the stack with no layer, so the calculation doesn't show which way it moves a threshold.", "threshold_shift_of_all_cells_V": {"mean": -0.218, "standard_error": 0.084, "cells": 128, "mean_from_the_stack_with_no_layer": 0.047}, "r2SCAN": {"vacuum_step_hafnia_less_silica_eV": -1.001, "slab_gap_eV": 3.274, "highest_filled_state_shares": {"O": 0.94, "Si": 0.04, "Hf": 0.0, "W": 0.01, "Mg": 0.01}, "lowest_empty_state_shares": {"O": 0.37, "Si": 0.01, "Hf": 0.02, "W": 0.58, "Mg": 0.02}, "threshold_shift_V": -0.617, "largest_force_left_eV_per_angstrom": 1.087, "dopants": {"Mg": {"effective_coordination_number": 4.16, "oxygen_bond_angstrom": 2.006, "share_of_its_oxygens_on_Si": 0.53, "share_of_its_oxygens_on_Hf": 0.18}, "W": {"effective_coordination_number": 4.04, "oxygen_bond_angstrom": 1.811, "share_of_its_oxygens_on_Si": 0.22, "share_of_its_oxygens_on_Hf": 0.39}}, "Si_O_Si_bridges": 42, "oxygens_on_one_Si": 12, "O_O_bonds": 0}, "structure_from_the_learned_potentials": {"cell_angstrom": [10.5, 10.5, 30.0], "elements": "O O O O O O Si Si O Si Si O Si Si O O O Si O O O O O Si O Si O O O O O O Si O O Si Si Si O Si O O O O Si O O O Si O O Si Si Si O Si O O O Si O Si O O O Si O O O Si O O O Hf O Hf O O Hf O O O O O Hf Hf O O O O O O Hf O Hf O O O O Hf O O O O O O Hf Hf Hf Hf O O Hf O O O Hf Hf O O O Hf O O O Hf Hf Hf O Hf O O O Hf Hf O O Hf O O O O O Hf O W O O O W Mg O W O Mg Mg W O O O O O Mg O O O O O", "tags": "010010110101110000001111100001100101110110010101000011100010001111111111211221122212122212112112111122211112121122222122212122222121121112112111111111111111111111111111", "positions_angstrom": [[6.141, 8.973, 7.747], [10.121, 4.213, 11.783], [9.391, 1.949, 9.507], [10.166, 5.298, 6.701], [0.893, 7.775, 10.319], [6.963, 2.756, 8.859], [8.323, 3.205, 9.632], [2.647, 9.938, 13.058], [1.742, 6.793, 5.929], [4.37, 8.694, 10.898], [8.683, 5.002, 7.307], [9.191, 0.345, 11.626], [8.744, 3.782, 12.485], [5.178, 7.974, 17.124], [5.403, 3.307, 6.902], [3.148, 7.397, 8.106], [1.824, 9.548, 8.43], [3.17, 6.574, 6.701], [3.683, 3.306, 8.879], [4.172, 9.455, 9.496], [7.054, 7.454, 13.17], [5.427, 1.334, 15.733], [9.102, 6.907, 11.35], [3.432, 3.564, 10.544], [4.39, 7.122, 10.591], [0.199, 6.823, 6.451], [8.494, 9.266, 7.023], [4.538, 7.1, 5.973], [6.724, 8.22, 5.452], [3.513, 2.34, 11.62], [1.632, 3.98, 13.472], [7.877, 6.436, 7.086], [0.592, 8.653, 9.017], [2.0, 4.29, 10.782], [10.077, 9.801, 9.5], [9.058, 0.424, 9.98], [0.126, 7.377, 11.679], [6.244, 8.926, 13.225], [7.638, 0.006, 9.261], [7.741, 6.453, 12.041], [5.707, 9.149, 11.711], [3.407, 5.007, 6.953], [8.854, 4.558, 8.88], [1.037, 6.27, 12.369], [5.357, 8.448, 6.39], [7.87, 3.371, 11.163], [4.016, 9.436, 6.732], [2.458, 8.786, 14.242], [8.147, 7.855, 6.241], [7.968, 3.675, 6.622], [6.979, 1.038, 6.914], [7.304, 10.127, 7.735], [4.21, 2.075, 13.097], [5.264, 5.806, 10.331], [5.768, 2.2, 13.009], [4.506, 4.257, 7.868], [0.11, 7.644, 7.853], [5.345, 5.358, 8.782], [8.276, 5.465, 18.803], [3.329, 9.028, 8.18], [9.567, 7.525, 5.473], [6.842, 2.643, 7.25], [8.816, 2.708, 13.627], [7.169, 10.097, 13.813], [3.103, 9.044, 11.806], [10.266, 10.231, 12.697], [4.61, 4.557, 11.084], [5.154, 8.794, 14.428], [6.749, 6.142, 10.839], [1.148, 4.635, 12.152], [10.339, 8.629, 12.658], [1.298, 0.225, 12.587], [10.307, 3.502, 24.546], [3.238, 9.198, 19.062], [10.22, 5.227, 20.797], [10.305, 10.192, 23.021], [5.056, 9.074, 22.734], [6.819, 5.181, 20.882], [5.046, 6.464, 20.444], [5.055, 6.352, 22.535], [5.056, 3.822, 22.725], [6.803, 3.503, 24.544], [3.286, 10.476, 20.881], [8.555, 9.077, 22.728], [5.055, 1.168, 20.479], [6.805, 4.941, 23.015], [10.308, 6.308, 24.486], [10.303, 1.059, 24.498], [6.681, 2.441, 20.467], [1.554, 9.072, 22.729], [2.435, 6.172, 15.532], [3.304, 5.222, 20.873], [1.554, 7.6, 24.118], [5.08, 10.333, 18.977], [3.17, 4.056, 18.965], [8.556, 3.827, 22.732], [10.238, 7.783, 20.475], [0.46, 2.534, 15.85], [4.216, 6.473, 13.566], [6.865, 9.214, 19.19], [5.063, 1.101, 22.537], [8.555, 6.355, 22.532], [3.302, 8.748, 24.548], [6.828, 10.456, 20.903], [1.576, 8.056, 18.866], [10.369, 10.48, 20.716], [6.835, 3.931, 19.147], [1.555, 2.353, 24.123], [8.528, 6.674, 20.48], [5.055, 7.601, 24.121], [8.621, 2.873, 18.872], [10.146, 5.045, 17.24], [10.308, 4.939, 23.015], [3.306, 6.306, 24.49], [1.56, 6.35, 22.532], [10.304, 8.75, 24.545], [3.305, 10.186, 23.02], [10.397, 9.283, 18.849], [6.805, 6.309, 24.489], [6.806, 8.75, 24.547], [8.556, 1.107, 22.537], [1.553, 1.362, 20.365], [1.557, 3.82, 22.728], [1.599, 5.319, 18.968], [3.307, 3.5, 24.545], [3.306, 4.938, 23.015], [8.554, 7.605, 24.117], [5.057, 2.355, 24.119], [3.308, 1.058, 24.49], [8.605, 1.365, 20.382], [1.551, 1.1, 22.54], [1.454, 2.804, 18.847], [3.398, 7.76, 20.533], [6.806, 10.193, 23.022], [10.355, 3.973, 19.16], [6.471, 8.961, 17.054], [5.033, 5.033, 18.991], [8.556, 2.354, 24.124], [6.807, 7.768, 20.656], [1.685, 0.018, 18.863], [6.81, 1.06, 24.497], [3.539, 2.467, 20.181], [5.687, 2.872, 17.838], [1.562, 6.704, 20.412], [8.495, 10.42, 18.966], [4.98, 3.004, 16.084], [5.236, 7.668, 18.725], [8.039, 6.457, 15.912], [8.124, 1.446, 15.955], [9.14, 6.536, 17.266], [6.231, 10.131, 15.562], [9.873, 0.137, 14.223], [9.852, 1.157, 15.748], [5.149, 6.772, 16.038], [2.024, 3.894, 15.282], [6.566, 5.942, 14.668], [3.534, 7.36, 14.873], [10.317, 2.494, 20.687], [3.696, 0.561, 13.495], [3.382, 3.7, 16.908], [7.938, 5.167, 13.044], [3.774, 2.941, 14.508], [7.328, 1.55, 13.788], [6.124, 4.16, 15.419], [8.484, 7.876, 18.657], [10.29, 0.045, 17.053], [3.716, 8.666, 16.966], [10.287, 7.848, 17.004]]}, "structure_after_r2SCAN": {"cell_angstrom": [10.5, 10.5, 30.0], "elements": "O O O O O O Si Si O Si Si O Si Si O O O Si O O O O O Si O Si O O O O O O Si O O Si Si Si O Si O O O O Si O O O Si O O Si Si Si O Si O O O Si O Si O O O Si O O O Si O O O Hf O Hf O O Hf O O O O O Hf Hf O O O O O O Hf O Hf O O O O Hf O O O O O O Hf Hf Hf Hf O O Hf O O O Hf Hf O O O Hf O O O Hf Hf Hf O Hf O O O Hf Hf O O Hf O O O O O Hf O W O O O W Mg O W O Mg Mg W O O O O O Mg O O O O O", "tags": "010010110101110000001111100001100101110110010101000011100010001111111111211221122212122212112112111122211112121122222122212122222121121112112111111111111111111111111111", "positions_angstrom": [[6.141, 8.973, 7.747], [10.189, 4.122, 12.007], [9.391, 1.949, 9.507], [10.166, 5.298, 6.701], [0.855, 7.755, 10.319], [6.963, 2.756, 8.859], [8.327, 3.203, 9.625], [2.59, 10.005, 12.966], [1.742, 6.793, 5.929], [4.432, 8.684, 10.877], [8.683, 5.002, 7.307], [9.126, 0.35, 11.587], [8.765, 3.693, 12.578], [5.345, 8.118, 16.711], [5.403, 3.307, 6.902], [3.148, 7.397, 8.106], [1.824, 9.548, 8.43], [3.17, 6.574, 6.701], [3.683, 3.306, 8.879], [4.172, 9.455, 9.496], [6.955, 7.32, 13.137], [5.1, 1.265, 15.889], [9.101, 6.762, 11.388], [3.427, 3.552, 10.532], [4.418, 7.11, 10.568], [0.199, 6.823, 6.451], [8.494, 9.266, 7.023], [4.538, 7.1, 5.973], [6.724, 8.22, 5.452], [3.564, 2.258, 11.49], [1.746, 4.065, 13.669], [7.877, 6.436, 7.086], [0.592, 8.653, 9.017], [2.007, 4.248, 10.902], [10.077, 9.801, 9.5], [9.064, 0.423, 9.928], [0.102, 7.315, 11.678], [6.267, 8.851, 13.153], [7.638, 0.006, 9.261], [7.717, 6.347, 12.062], [5.823, 9.102, 11.597], [3.407, 5.007, 6.953], [8.854, 4.558, 8.88], [1.048, 6.264, 12.408], [5.357, 8.448, 6.39], [7.957, 3.249, 11.2], [4.016, 9.436, 6.732], [2.298, 8.911, 14.152], [8.147, 7.855, 6.241], [7.968, 3.675, 6.622], [6.979, 1.038, 6.914], [7.304, 10.127, 7.735], [4.325, 1.971, 12.917], [5.266, 5.778, 10.337], [5.858, 1.728, 12.704], [4.506, 4.257, 7.868], [0.11, 7.644, 7.853], [5.345, 5.358, 8.782], [8.414, 5.555, 18.294], [3.329, 9.028, 8.18], [9.567, 7.525, 5.473], [6.842, 2.643, 7.25], [8.706, 2.5, 13.615], [7.306, 9.972, 13.62], [3.203, 9.11, 11.793], [10.26, 10.188, 12.644], [4.602, 4.534, 11.09], [5.079, 8.905, 14.228], [6.773, 6.012, 10.828], [1.218, 4.625, 12.308], [10.252, 8.596, 12.598], [1.248, 0.183, 12.308], [10.445, 3.569, 24.099], [3.375, 9.271, 18.676], [10.33, 5.271, 20.33], [10.443, 10.259, 22.573], [5.194, 9.141, 22.286], [6.98, 5.23, 20.398], [5.2, 6.584, 19.999], [5.193, 6.419, 22.087], [5.194, 3.89, 22.277], [6.942, 3.57, 24.096], [3.435, 10.528, 20.427], [8.693, 9.144, 22.28], [5.17, 1.354, 19.949], [6.943, 5.008, 22.567], [10.446, 6.375, 24.038], [10.441, 1.126, 24.05], [6.853, 2.56, 20.083], [1.692, 9.14, 22.282], [2.39, 6.406, 15.561], [3.49, 5.285, 20.455], [1.693, 7.667, 23.67], [5.209, 10.415, 18.554], [3.4, 4.032, 18.739], [8.694, 3.894, 22.284], [10.375, 7.826, 20.039], [0.071, 2.83, 15.853], [3.934, 6.638, 13.369], [6.989, 9.31, 18.801], [5.201, 1.168, 22.089], [8.693, 6.422, 22.084], [3.44, 8.815, 24.101], [6.916, 10.571, 20.463], [1.715, 8.12, 18.444], [10.511, 10.531, 20.322], [6.903, 4.009, 18.693], [1.693, 2.42, 23.675], [8.668, 6.716, 20.028], [5.193, 7.668, 23.673], [8.719, 2.979, 18.442], [10.441, 5.267, 16.797], [10.446, 5.006, 22.567], [3.444, 6.373, 24.042], [1.698, 6.417, 22.084], [10.442, 8.817, 24.097], [3.443, 10.254, 22.572], [10.552, 9.387, 18.474], [6.943, 6.376, 24.041], [6.944, 8.818, 24.099], [8.694, 1.174, 22.089], [1.693, 1.417, 19.962], [1.695, 3.887, 22.28], [1.775, 5.321, 18.584], [3.445, 3.567, 24.098], [3.444, 5.005, 22.568], [8.693, 7.672, 23.669], [5.195, 2.422, 23.671], [3.446, 1.125, 24.042], [8.703, 1.47, 19.961], [1.69, 1.167, 22.092], [1.638, 2.836, 18.457], [3.53, 7.812, 20.118], [6.944, 10.26, 22.574], [10.523, 3.993, 18.714], [6.636, 9.089, 16.64], [5.178, 5.204, 18.529], [8.694, 2.421, 23.676], [6.957, 7.839, 20.248], [1.818, 0.08, 18.444], [6.948, 1.127, 24.05], [3.526, 2.543, 20.092], [5.241, 2.773, 18.052], [1.696, 6.752, 19.955], [8.632, 10.489, 18.604], [4.839, 2.998, 15.965], [5.383, 7.814, 18.318], [8.235, 6.568, 15.49], [7.938, 1.307, 15.996], [9.31, 6.693, 16.854], [6.513, 10.539, 15.364], [9.928, 0.205, 14.112], [9.657, 1.347, 15.564], [5.234, 6.831, 15.729], [1.594, 4.461, 15.55], [6.626, 5.75, 14.744], [3.46, 7.539, 14.747], [10.439, 2.556, 20.233], [3.488, 0.699, 13.532], [3.292, 3.783, 16.59], [7.892, 5.04, 13.068], [4.257, 3.115, 14.18], [7.556, 1.169, 12.716], [6.266, 4.081, 15.857], [8.629, 7.957, 18.249], [10.354, 0.263, 16.763], [3.843, 8.753, 16.591], [10.392, 8.043, 16.565]]}, "run_times": ["melt and quench of 2 cells with the learned potential PET-MAD, 64 runs (168 atoms): 2,163 to 6,279 s each on 4 vCPUs (AMD EPYC, Intel Xeon).", "r²SCAN relaxation, 128 runs (168 atoms): 108 to 1,215 s each on 16 vCPUs (AMD EPYC, Intel Xeon).", "HSE06 single point, 4 runs (168 atoms): 489 to 774 s each on 16 vCPUs (AMD EPYC)."]}